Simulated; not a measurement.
{"formula": "CaTiIrO6", "space_group": "P-31c", "property": "magnetocrystalline anisotropy and orbital moments", "method": {"name": "r²SCAN with spin–orbit coupling, in the projected form, by second variation", "program": "dft", "known_error": "Our tests hardly cover such a crystal, and so don't give its error. r²SCAN has no unique form for spins that can tilt. On 60 random magnets with small cells, in the DFT code but with older PAW data and coarser k-meshes, the spin–orbit part in its multicollinear form, which we trust less, differed from the projected form's by a median of 21%, and had the other sign for 6. In the projected form, second variation came within 10% of self-consistent runs for 56 of the 58 of those that had both."}, "notes": ["These values belong to the calculated collinear order, which may well not be the real one, and another order would have others.", "With so heavy an element, second variation can be a third off a self-consistent result.", "With 4d and 5d ions we have set three insulators against measurements, whose sizes are uncertain by a factor of two or three. For SrRu₂O₆ and NaOsO₃ r²SCAN gave the measured easy axis, but a smaller size, by up to about five times, or fifteen with canting left out. For (NH₄)₂ReF₆, with rubidium standing in for its ammonium, it gave about twice the size that a powder's susceptibility suggests, and the other sign.", "The anisotropy is for 0 K, and includes the dipolar energy. We haven't tested the orbital moments against measurements.", "The remaining notes are on the crystal's structure and ground state.", "With spin–orbit coupling a gap in r²SCAN is usually too narrow, so it needn't be nearer the real one than the gap without.", "The magnetic orders were compared without spin–orbit coupling, which is strong on Ir, and can change which is lowest.", "r²SCAN can choose the wrong magnetic order, or give one to a crystal that really has none."], "caution": "The crystal's structure or ground state is in some doubt; see the notes after the results.", "structure": {"cell": {"a": 5.121, "c": 10.014}, "sites": [["Ca", "2b", 0, 0, 0], ["Ti", "2c", "1/3", "2/3", 0.25], ["Ir", "2d", "2/3", "1/3", 0.25], ["O", "12i", 0.0049, 0.3695, 0.6443]], "relaxed_in": "r²SCAN", "starting_structure": "a calculated one from the Alexandria database"}, "values": {"anisotropy_constant_MJ_per_m3": 9.24, "anisotropy_energy_meV_per_magnetic_atom": 6.6, "easy_axis": "[0.22 0 1]", "direction_is_clear_of_the_known_error": null, "orbital_moments_μB": {"spins along [0.22 0 1]": {"Ir": -0.029, "O": 0.013}, "spins along [1 0 −0.06]": {"Ir": -0.014, "O": 0.011}}}, "ground_state": {"method": "r²SCAN", "program": "dft", "energy_above_hull_meV_per_atom": 39, "magnetic_order": "antiferromagnetic", "kind_of_order_is_decided_in_this_method": null}, "notes_on_the_results": {"notes": ["In the calculated order, spins are opposed in 2/3 of the Ir–Ir pairs at 5.12 Å and in 2/3 at 5.81 Å. The real crystal's pattern can be another.", "These values may be far off, even in sign, since it is an insulator whose Ir has a d orbital of the minority spin that is 51% full.", "Spin–orbit coupling is added to the collinear state by second variation. In r²SCAN the spin moments within atomic spheres are Ir ±1.14, O ±0.17 μB. Without spin–orbit coupling, and on a rough k-mesh, the gap is about 0.9 eV.", "The easiest direction comes out as [0.22 0 1]. Spins along [1 0 −0.06] cost 6.56 meV per magnetic atom more, and along [120], the hardest, 6.60. The barrier between the first two is K = 9.24 MJ/m³, to within about 0.01 from the k-points and their smearing. The order has less symmetry than the crystal, and this is for the domain whose spins are reversed by the shortest step along [110] and kept by that along a.", "In meV per magnetic atom, the energy along [1 0 −0.06] less that along [0.22 0 1] is made of +6.56 from spin–orbit coupling in second variation and −0.01 from the dipolar fields between the atoms (without a sample's shape). Half the change in each element's spin–orbit energy is Ca −0.01, Ti +0.12, Ir +6.02, O +0.17. That splits what two elements cause together equally between them, and would add up to the first part if second order were exact.", "Orbital moments are means over a site's atoms, projected on orthogonalised (Löwdin) atomic orbitals, in second variation, and positive where parallel to the atom's spin.", "The dipolar part is summed over the spin density of the run without spin–orbit coupling. It leaves out each atom's field on itself, taking an atom to be all the points that lie nearest to it.", "In its projected form, r²SCAN sees the spin density only along the direction that is being tested, so a tilt of the spins away from that direction has no exchange field.", "The finest k-mesh has 360 points, with a smearing of 0.05 eV. The directions are compared by their free energies at that smearing. The PAW data and the cutoff, of 627 eV, are the defaults of the DFT code.", "The remaining notes are on the crystal's structure and ground state.", "The magnetic order is undecided, since the states that were compared may fill their orbitals differently.", "The ground state's band edges weren't searched for again with spin–orbit coupling, so its gap with that may be too wide.", "Without a U, the gap in r²SCAN of a compound with moments on an open d shell can be several times too narrow.", "Whether the kind of magnetic order is decided isn't given."]}, "run_times": {"this_property": ["r²SCAN single point (36 atoms, 45 k-points, spin-polarised): 19 s on 8 vCPUs (Intel Xeon).", "NumPy and SciPy, dipolar sum over the spin density: 14 s on 8 vCPUs (Intel Xeon).", "r²SCAN single point with force-theorem magnetic anisotropy, continued from the converged state (36 atoms, 45 k-points, 360-point k-mesh for the non-self-consistent bands, spin-polarised): 5.5 min on 8 vCPUs (Intel Xeon).", "Together these used 49 vCPU-minutes."]}}